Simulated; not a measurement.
{"material": "amorphous SiO₂/largely crystalline HfO₂ with an oxide layer of 50% Mo and 50% Yb", "family": "dipole layers between amorphous silica and largely crystalline hafnia", "design": {"dopant": "Yb", "codopant": "Mo", "share": 50}, "added_cations_1e14_per_cm2": {"Mo": 3.63, "Yb": 3.63}, "method": "Learned potentials made this structure. NEP89 quenched the two films, and PET-MAD relaxed them, and then, with every mass set to 25 u, melted the middle of the stack at 5000 K, held it at 3200 K for 4.5 ps, cooled it to 1400 K in 9 ps and then to 100 K, and relaxed it. r²SCAN in VASP at 420 eV (PAW, Γ point, dipole correction) then relaxed it for up to 12 steps, towards 0.12 eV/Å. Atoms tagged 0 stayed where the potentials put them, and those tagged 2 moved as one body. A threshold shift is the vacuum step of a blank, which is the same stack with a layer of HfO₂, less this stack's. The learned potential is poor for open 4f shells, so it melted Lu in place of Yb, and only the DFT relaxation tells the two apart. There Yb is trivalent, with its 4f electrons held in the core, so their levels are left out of the gap. Our DFT code has no PAW file of Eu, Gd or Yb with 4f in the core, so VASP calculated these cells. The undoped ones are our DFT code's.", "check_against_measurements": "This method missed its check: for six elements, differences between mean shifts were 0.32 V off, where 0.25 was allowed and predicting no change gives 0.44. That supports a large change's direction, and not its size. The other quantities are unchecked. No measured shift was compared for Mo. No measured shift was compared for Yb.", "limits": "There is no silicon channel, gate metal or fixed charge, and the layer was put at the interface by hand. The potentials have no explicit long-range electrostatics. PET-MAD's energies favour large dipoles more than r²SCAN's do, so it probably exaggerates differences between layers. The slab's free faces can set its gap. The melt's height is fixed by an assumed volume for each oxide, which the added thickness mostly repeats.", "note": "This is one small glass. Its step scatters from glass to glass by 0.6 to 1.2 V, depending on the layer, so only the mean of many is a prediction. A state's shares are of its weight inside VASP's PAW spheres, and another division would give other shares.", "zero_of_the_shifts": "The blank only adds HfO₂ to HfO₂, which should shift nothing, yet its vacuum step lies 0.26 ± 0.05 V from that of the stack with no layer, for an unknown cause. So the zero of these shifts is unsure by about that much, and those from the blank were mostly more negative than the measured ones. This layer's mean shift is negative from the blank and positive from the stack with no layer, so the calculation doesn't show which way it moves a threshold.", "threshold_shift_of_all_cells_V": {"mean": -0.118, "standard_error": 0.078, "cells": 128, "mean_from_the_stack_with_no_layer": 0.147}, "r2SCAN": {"vacuum_step_hafnia_less_silica_eV": -0.613, "slab_gap_eV": 1.608, "highest_filled_state_shares": {"Si": 0.0, "O": 0.94, "Hf": 0.06, "Yb": 0.0, "Mo": 0.0}, "lowest_empty_state_shares": {"Si": 0.0, "O": 0.26, "Hf": 0.02, "Yb": 0.02, "Mo": 0.7}, "threshold_shift_V": -1.013, "largest_force_left_eV_per_angstrom": 0.103, "dopants": {"Mo": {"effective_coordination_number": 4.21, "oxygen_bond_angstrom": 1.816, "share_of_its_oxygens_on_Si": 0.25, "share_of_its_oxygens_on_Hf": 0.6}, "Yb": {"effective_coordination_number": 5.3, "oxygen_bond_angstrom": 2.191, "share_of_its_oxygens_on_Si": 0.45, "share_of_its_oxygens_on_Hf": 0.55}}, "Si_O_Si_bridges": 39, "oxygens_on_one_Si": 17, "O_O_bonds": 0}, "structure_from_the_learned_potentials": {"cell_angstrom": [10.5, 10.5, 30.0], "elements": "Si Si O O Si O O Si O Si Si Si O O O O Si Si O O O O Si O O O O O Si O Si O O O O O Si O Si O Si O O O O O O O O O Si O Si Si Si Si O Si O O O O O Si Si O O O O O O Si O O O O O O Hf O O O O O Hf O O Hf O Hf O O Hf O O O Hf Hf O Hf Hf O O Hf O O O O Hf Hf O Hf Hf Hf O O O O Hf O O O O O O O Hf O Hf Hf O O Hf O O O O Hf Hf Hf O Hf O O O O Yb O O O O O Yb Yb Mo O O O O O O Yb Mo O Mo O O Mo O O", "tags": "10011110111001011101001010100101101010011100011111101000111000010011101011221221211222222111112112122221121222212121111222111111212221212121112211111111111111111111111111", "positions_angstrom": [[10.498, 7.516, 15.491], [10.06, 7.42, 6.384], [2.42, 7.739, 7.522], [3.776, 7.616, 9.597], [7.975, 6.982, 14.027], [0.637, 3.432, 9.571], [6.097, 6.165, 9.757], [6.4, 3.985, 6.93], [5.661, 9.821, 10.648], [9.233, 9.766, 13.6], [7.657, 2.585, 11.379], [7.18, 6.887, 6.078], [9.618, 8.591, 7.436], [3.871, 2.992, 12.978], [2.889, 2.609, 8.446], [0.776, 9.617, 10.095], [0.21, 3.52, 11.11], [7.22, 4.984, 9.596], [6.654, 5.325, 5.988], [0.149, 5.106, 11.646], [2.307, 5.9, 5.726], [6.117, 7.909, 5.347], [4.541, 6.316, 10.242], [0.992, 3.598, 6.92], [4.064, 4.73, 10.006], [8.722, 7.001, 5.518], [9.989, 7.627, 11.069], [6.251, 1.048, 8.494], [8.091, 9.01, 7.8], [8.66, 6.176, 12.799], [3.432, 8.661, 8.372], [2.503, 0.425, 20.903], [7.882, 9.796, 12.834], [0.709, 1.144, 8.368], [6.883, 3.789, 10.624], [4.889, 4.062, 7.5], [9.41, 6.176, 11.374], [2.571, 5.163, 8.201], [4.986, 8.916, 5.972], [2.366, 1.054, 10.68], [1.665, 0.25, 9.387], [0.07, 9.633, 12.686], [0.806, 8.001, 5.48], [0.138, 6.085, 7.145], [6.625, 2.439, 6.349], [0.048, 5.964, 14.999], [7.571, 1.191, 10.632], [9.265, 2.896, 11.374], [1.335, 3.061, 12.206], [8.619, 5.653, 10.088], [3.13, 7.302, 12.737], [2.778, 10.134, 8.365], [0.6, 8.731, 11.431], [1.266, 2.675, 8.255], [3.678, 4.028, 8.566], [6.469, 0.862, 6.869], [2.422, 6.026, 13.439], [5.837, 9.692, 16.258], [6.63, 8.232, 16.324], [7.447, 4.266, 8.129], [7.717, 10.283, 6.813], [4.834, 8.659, 7.578], [3.55, 8.438, 5.285], [6.736, 0.109, 9.784], [1.484, 5.181, 6.975], [7.299, 7.582, 7.563], [2.111, 0.899, 13.788], [7.86, 9.519, 9.291], [5.927, 10.364, 14.706], [5.354, 0.035, 5.944], [4.372, 6.725, 11.817], [2.321, 7.546, 5.907], [2.498, 7.844, 21.126], [4.808, 5.831, 15.31], [3.669, 4.251, 24.664], [6.115, 7.745, 24.711], [8.002, 5.984, 18.939], [6.434, 5.993, 22.899], [7.551, 0.745, 23.179], [3.744, 8.505, 13.634], [3.714, 5.99, 22.703], [5.449, 5.478, 19.984], [10.359, 4.205, 20.88], [8.968, 9.493, 22.702], [7.552, 4.244, 23.185], [8.922, 7.745, 24.66], [3.668, 0.746, 24.654], [2.303, 7.742, 23.181], [6.11, 0.741, 24.704], [1.075, 4.67, 13.791], [1.694, 3.526, 15.183], [10.308, 7.586, 20.43], [9.136, 9.43, 20.547], [9.476, 0.508, 14.687], [8.916, 0.747, 24.656], [5.028, 10.349, 19.959], [6.622, 4.079, 19.238], [10.216, 5.993, 24.288], [10.088, 7.373, 17.052], [2.303, 4.244, 23.185], [4.968, 9.491, 24.283], [6.433, 2.495, 22.897], [1.188, 9.494, 22.901], [2.717, 2.539, 16.538], [7.87, 7.638, 21.099], [6.114, 4.24, 24.715], [9.217, 8.207, 14.491], [8.962, 2.498, 22.703], [4.965, 5.992, 24.291], [2.3, 0.745, 23.184], [3.713, 2.501, 22.704], [9.178, 5.848, 20.617], [7.554, 7.743, 23.185], [1.286, 0.52, 19.152], [1.184, 5.992, 22.894], [6.471, 0.276, 17.264], [0.008, 5.559, 18.737], [4.871, 7.957, 20.635], [6.735, 0.889, 19.148], [8.92, 4.251, 24.661], [3.716, 9.491, 22.698], [1.183, 2.494, 22.894], [7.806, 0.778, 21.004], [2.641, 9.195, 19.023], [4.371, 2.116, 15.591], [1.943, 0.826, 17.158], [0.871, 7.564, 18.772], [8.138, 2.48, 18.988], [10.215, 9.492, 24.29], [1.468, 4.263, 19.428], [0.865, 7.741, 24.711], [0.859, 0.745, 24.712], [4.965, 2.494, 24.29], [2.617, 4.448, 21.02], [0.863, 4.241, 24.711], [7.779, 4.213, 20.98], [3.672, 7.744, 24.653], [9.367, 2.409, 20.61], [10.214, 2.494, 24.288], [3.708, 6.148, 20.617], [10.331, 0.607, 20.714], [5.603, 1.786, 14.115], [6.439, 9.492, 22.891], [8.962, 5.995, 22.702], [1.98, 8.011, 11.806], [6.576, 7.506, 13.607], [2.808, 9.739, 15.21], [0.568, 2.424, 19.18], [9.584, 3.098, 16.606], [1.247, 8.443, 15.336], [0.061, 9.496, 18.813], [4.289, 9.41, 16.536], [5.79, 9.2, 12.676], [9.051, 5.324, 17.11], [9.026, 2.304, 15.152], [6.744, 4.775, 17.192], [7.882, 6.12, 15.405], [7.7, 9.432, 19.191], [5.127, 6.838, 17.82], [4.461, 0.632, 12.665], [2.407, 6.256, 19.048], [6.573, 7.631, 19.408], [5.988, 6.345, 16.39], [6.972, 2.459, 12.822], [2.929, 1.626, 12.421], [7.292, 2.361, 15.337], [2.806, 3.637, 18.092], [3.631, 9.425, 20.541], [5.543, 2.483, 19.212], [9.617, 3.432, 13.97]]}, "structure_after_r2SCAN": {"cell_angstrom": [10.5, 10.5, 30.0], "elements": "Si Si O O Si O O Si O Si Si Si O O O O Si Si O O O O Si O O O O O Si O Si O O O O O Si O Si O Si O O O O O O O O O Si O Si Si Si Si O Si O O O O O Si Si O O O O O O Si O O O O O O Hf O O O O O Hf O O Hf O Hf O O Hf O O O Hf Hf O Hf Hf O O Hf O O O O Hf Hf O Hf Hf Hf O O O O Hf O O O O O O O Hf O Hf Hf O O Hf O O O O Hf Hf Hf O Hf O O O O Yb O O O O O Yb Yb Mo O O O O O O Yb Mo O Mo O O Mo O O", "tags": "10011110111001011101001010100101101010011100011111101000111000010011101011221221211222222111112112122221121222212121111222111111212221212121112211111111111111111111111111", "positions_angstrom": [[10.388, 7.409, 15.415], [10.06, 7.42, 6.384], [2.42, 7.739, 7.522], [3.774, 7.608, 9.587], [7.886, 6.908, 13.91], [0.63, 3.434, 9.558], [6.08, 6.16, 9.754], [6.4, 3.985, 6.93], [5.624, 9.804, 10.593], [9.164, 9.706, 13.563], [7.618, 2.582, 11.369], [7.18, 6.887, 6.078], [9.618, 8.591, 7.436], [3.829, 2.985, 12.991], [2.889, 2.609, 8.446], [0.759, 9.589, 10.059], [0.181, 3.499, 11.089], [7.202, 4.979, 9.59], [6.654, 5.325, 5.988], [0.14, 5.084, 11.609], [2.307, 5.9, 5.726], [6.117, 7.909, 5.347], [4.521, 6.304, 10.24], [0.992, 3.598, 6.92], [4.06, 4.712, 10.005], [8.722, 7.001, 5.518], [9.948, 7.606, 11.031], [6.251, 1.048, 8.494], [8.091, 9.01, 7.8], [8.619, 6.092, 12.721], [3.432, 8.661, 8.372], [2.315, 0.175, 20.695], [7.802, 9.794, 12.815], [0.709, 1.144, 8.368], [6.848, 3.783, 10.606], [4.889, 4.062, 7.5], [9.401, 6.146, 11.321], [2.571, 5.163, 8.201], [4.986, 8.916, 5.972], [2.327, 1.035, 10.671], [1.649, 0.236, 9.379], [-0.001, 9.603, 12.64], [0.806, 8.001, 5.48], [0.138, 6.085, 7.145], [6.625, 2.439, 6.349], [-0.066, 5.864, 14.906], [7.551, 1.18, 10.632], [9.224, 2.9, 11.328], [1.288, 3.022, 12.195], [8.618, 5.629, 10.031], [3.06, 7.262, 12.729], [2.778, 10.134, 8.365], [0.559, 8.709, 11.394], [1.266, 2.675, 8.255], [3.678, 4.028, 8.566], [6.469, 0.862, 6.869], [2.336, 5.988, 13.417], [5.755, 9.58, 16.121], [6.491, 8.097, 16.112], [7.447, 4.266, 8.129], [7.717, 10.283, 6.813], [4.834, 8.659, 7.578], [3.55, 8.438, 5.285], [6.727, 0.101, 9.778], [1.484, 5.181, 6.975], [7.299, 7.582, 7.563], [2.133, 0.864, 13.809], [7.863, 9.522, 9.288], [5.779, 10.308, 14.596], [5.354, 0.035, 5.944], [4.3, 6.687, 11.807], [2.321, 7.546, 5.907], [2.244, 7.587, 20.874], [4.691, 5.71, 15.065], [3.454, 3.998, 24.443], [5.899, 7.493, 24.491], [7.79, 5.794, 18.754], [6.218, 5.741, 22.679], [7.335, 0.493, 22.959], [3.678, 8.472, 13.612], [3.498, 5.738, 22.483], [5.228, 5.245, 19.725], [10.139, 3.974, 20.69], [8.752, 9.24, 22.482], [7.336, 3.992, 22.965], [8.706, 7.493, 24.44], [3.452, 0.494, 24.434], [2.087, 7.49, 22.961], [5.894, 0.488, 24.484], [1.019, 4.61, 13.749], [1.616, 3.46, 15.131], [10.082, 7.366, 20.301], [8.948, 9.201, 20.359], [9.452, 0.406, 14.682], [8.7, 0.495, 24.435], [4.845, 10.051, 19.699], [6.431, 3.857, 19.013], [10.0, 5.741, 24.068], [9.959, 7.235, 16.962], [2.087, 3.992, 22.965], [4.752, 9.239, 24.062], [6.217, 2.243, 22.677], [0.972, 9.242, 22.681], [2.623, 2.381, 16.419], [7.653, 7.396, 20.902], [5.898, 3.988, 24.494], [9.122, 8.12, 14.404], [8.746, 2.246, 22.483], [4.749, 5.739, 24.07], [2.084, 0.493, 22.963], [3.497, 2.249, 22.484], [8.957, 5.624, 20.427], [7.339, 7.49, 22.964], [1.096, 0.31, 18.996], [0.968, 5.74, 22.674], [6.48, 0.142, 17.08], [-0.192, 5.382, 18.609], [4.643, 7.68, 20.496], [6.556, 0.684, 18.982], [8.704, 3.998, 24.44], [3.5, 9.238, 22.478], [0.967, 2.241, 22.673], [7.609, 0.547, 20.804], [2.461, 8.943, 18.798], [4.358, 2.091, 15.579], [1.835, 0.638, 16.982], [0.733, 7.359, 18.717], [7.943, 2.266, 18.807], [9.999, 9.24, 24.07], [1.235, 4.039, 19.257], [0.649, 7.489, 24.49], [0.643, 0.493, 24.492], [4.749, 2.241, 24.07], [2.393, 4.205, 20.827], [0.647, 3.989, 24.491], [7.555, 3.999, 20.765], [3.456, 7.492, 24.433], [9.172, 2.183, 20.42], [9.998, 2.242, 24.068], [3.506, 5.874, 20.415], [10.132, 0.385, 20.534], [5.553, 1.763, 14.094], [6.223, 9.24, 22.671], [8.746, 5.743, 22.482], [1.927, 7.984, 11.784], [6.516, 7.433, 13.404], [2.672, 9.665, 15.233], [0.367, 2.187, 19.014], [9.538, 3.026, 16.561], [1.138, 8.332, 15.247], [-0.101, 9.274, 18.684], [4.219, 9.348, 16.492], [5.703, 9.173, 12.626], [8.897, 5.217, 16.97], [8.99, 2.206, 15.115], [6.564, 4.61, 16.986], [7.76, 6.021, 15.263], [7.513, 9.206, 19.019], [4.925, 6.7, 17.597], [4.449, 0.641, 12.56], [2.224, 5.988, 18.856], [6.349, 7.424, 19.249], [5.837, 6.198, 16.199], [6.912, 2.458, 12.799], [2.914, 1.605, 12.414], [7.252, 2.271, 15.284], [2.628, 3.4, 17.996], [3.437, 9.16, 20.331], [5.352, 2.26, 19.023], [9.557, 3.333, 13.917]]}, "run_times": ["melt and quench of 2 cells with the learned potential PET-MAD, 64 runs (170 atoms): 2,215 to 4,688 s each on 4 vCPUs (AMD EPYC, Intel Xeon).", "r²SCAN relaxation in VASP, 128 runs (170 atoms): 1,305 to 7,396 s each on 16 vCPUs (AMD EPYC, Intel Xeon).", "HSE06 single point in VASP, 4 runs (170 atoms): 1,923 to 3,424 s each on 16 vCPUs (AMD EPYC, Intel Xeon)."]}